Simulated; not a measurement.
{"formula": "K2CePaS4", "space_group": "P2/m", "property": "band gap", "method": {"name": "HSE06, without phonons or spin–orbit coupling", "program": "dft", "known_error": "In our tests HSE06 left no gap in two magnets that are measured to have one of about 1 eV or more."}, "notes": ["The calculation keeps the crystal's symmetry, so it could miss a gap that needs orbitals or charges to order, or atoms to pair.", "The remaining notes are on the crystal's structure and ground state.", "Few compounds of Pa have been made, so a missing competing phase is likelier than usual.", "r²SCAN leaves the 4f electron of trivalent Ce at the Fermi level, which can make an insulator a metal. A partly filled 4f shell has several states in r²SCAN, and a calculation can end in one that is up to 0.1 eV per atom above the lowest.", "A partly filled 5f shell has several states in r²SCAN, and a calculation can end in one that is up to 0.1 eV per atom above the lowest, with another gap and another ranking of the magnetic orders.", "r²SCAN puts the filled 5f levels of protactinium too high and the empty ones too low, which can close a gap.", "r²SCAN+rVV10 can give a metal moments that are too large, or that the real one lacks, and can choose the wrong order."], "caution": "The crystal's structure or ground state is in some doubt; see the notes after the results.", "values": {"band_gap_eV": 0.0}, "structure": {"cell": {"a": 7.206, "b": 4.116, "c": 7.679, "beta": 108.05}, "sites": [["K", "1a", 0, 0, 0], ["K", "1e", 0.5, 0.5, 0], ["Ce", "1f", 0, 0.5, 0.5], ["Pa", "1g", 0.5, 0, 0.5], ["S", "2m", 0.246, 0, 0.7126], ["S", "2n", 0.2702, 0.5, 0.2899]], "relaxed_in": "r²SCAN+rVV10", "starting_structure": "a calculated one from the Alexandria database"}, "ground_state": {"method": "r²SCAN+rVV10", "program": "dft", "energy_above_hull_meV_per_atom": 53, "band_gap_eV": 0.0, "band_gap_with_spin_orbit_eV": 0.0, "magnetic_order": "antiferromagnetic"}, "notes_on_the_results": {"notes": ["The remaining notes are on the crystal's structure and ground state.", "The ground state's moments on protactinium are the spins alone, without the orbital moments that spin–orbit coupling brings. The real moments on protactinium, and their order, may be quite different, or they may vanish.", "Spin–orbit coupling takes the ground state's density of states at the Fermi level from 0.41 to 0.50 per eV per atom."]}, "run_times": {"this_property": ["HSE06 single point with band energies, 4 runs (16 atoms, 36 k-points, bands at 7 k-points, spin-polarised): 2.0 to 8.5 h each on 32 vCPUs (Intel Xeon), summing to 17 h.", "PBEsol+U single point, 3 runs (16 atoms, 6 k-points, spin-polarised): 30 s to 3.5 min each on 4 vCPUs (Intel Xeon), summing to 4.8 min.", "PBEsol+U search for the lowest filling of the orbitals (16 atoms, 6 k-points, spin-polarised, light settings): 7.0 min on 4 vCPUs (Intel Xeon).", "HSE06 single point with band energies, with its SCF unconverged (16 atoms, 36 k-points, bands at 7 k-points, spin-polarised): 2.4 min on 32 vCPUs (Intel Xeon).", "Together these used 552 vCPU-hours."]}}